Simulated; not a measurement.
{"material": "amorphous Y₆₅Zr₃₅ oxide", "family": "amorphous high-κ oxides", "design": {"base": "Zr", "second": "Y", "second_percent": 65, "third": null, "third_percent": 0, "fourth": null, "fourth_percent": 0, "nitrogen": 0}, "nominal_atomic_percent": {"O": 62.62, "Y": 24.3, "Zr": 13.08}, "method": "One cell of this glass, which learned potentials quenched from the melt and DFT then relaxed. One cell's values scatter about the glass's. Springs kept the hot anions from pairing. So fast a quench leaves more disorder than a real glass has, and the composition may really crystallise or unmix. VASP then calculated the cells in r²SCAN+rVV10 at one k-point, without spin. A cell counts as relaxed if no force is over 0.15 eV/Å. A learned potential proposes how the ions follow a strain or a field, and directions in which it slides are pinned. That can leave one cell's modulus a fifth too high. The moduli are Voigt's averages, an upper bound. Neighbours are counted within 1.32 times the cation's usual distance to its three nearest anions, and their means are over the cations. The mean bond length averages each kind of bond's median. The formation energy is from the elements' crystals and molecules, whose runs had their own cutoff and k-meshes, with no correction. The electrons' responses are plain r²SCAN's. The spectrum is of independent electrons on a finer mesh, with the empty bands raised by HSE06's shift. Tauc's line is fitted where α is 30,000 to 200,000 per cm, and no gap is given where it ends well below the cells' lowest transitions. The index is at 633 nm, from ε∞ in a finite field, with that spectrum's dispersion.", "check_against_measurements": {"summary": "Against measurements on dense films and bulk glasses of oxides and oxynitrides, this method's mean error, and its root-mean-square error in a change, were: density 1% low and 5% (45 cases); Young's modulus 18% low and 21% (29 cases); index 1% high and 3% (34 cases); dielectric constant κ 3% low and 37% (76 cases); Tauc gap 13% low and 23% (31 cases, and 1 with no value). Over amorphous materials of all sorts, they were 1% high and 2% for 50 bond lengths, and 1% high and 13% for 53 coordination numbers. No formation energy or thermal conductivity was compared.", "properties": {"density": {"bar": "met", "least_change_taken_as_resolved": "12%"}, "Young's modulus": {"bar": "missed, with an error in a change of 21% (23% among films), against a bar of 11% and 64% for predicting no change", "least_change_taken_as_resolved": "26%"}, "refractive index": {"bar": "missed, with an error in a change of 4.1% among films, against a bar of 3.5% and 19% for predicting no change", "least_change_taken_as_resolved": "7%"}, "dielectric constant κ": {"bar": "missed, with an error in a change of 37% (45% among films), against a bar of 15% and 90% for predicting no change", "least_change_taken_as_resolved": "57%"}, "Tauc gap": {"bar": "missed, with an error in a change of 23%, against a bar of 9% and 39% for predicting no change", "least_change_taken_as_resolved": "26%"}, "mean bond length": {"bar": "missed, with an error in a change of 2.7% among films, against a bar of 2% and 22% for predicting no change", "least_change_taken_as_resolved": "4%"}, "mean coordination number": {"bar": "missed, with an error in a change of 13% (15% among films), against a bar of 10% and 69% for predicting no change", "least_change_taken_as_resolved": "17%"}}}, "known_limit": "In the comparison with measurements, five of nine films with much La or Zr had a calculated κ of 1.6 to 1.8 times the measured one, though two of LaLuO₃ had a third too little. So a rise in κ that comes from adding either may not be real.", "atoms_in_the_cell": {"O": 62, "Y": 24, "Zr": 13}, "density_g_per_cm3": 5.391, "youngs_modulus_gpa": 135.666, "mean_coordination": 6.514, "mean_bond_length_angstrom": 2.24, "formation_energy_ev_per_atom": -3.814, "bulk_modulus_gpa": 121.7, "shear_modulus_gpa": 51.615, "failures": [], "structure_from_the_learned_potential": {"cubic_cell_side_angstrom": 10.988, "positions_angstrom": {"O": [[0.685, 2.202, 5.139], [1.413, 5.406, 3.166], [1.054, 7.062, 6.009], [8.722, 2.848, 7.132], [1.279, 8.252, 3.55], [3.995, 3.21, 10.773], [0.694, 2.836, 2.283], [9.425, 5.722, 6.238], [6.19, 9.358, 2.383], [0.416, 6.781, 0.912], [9.162, 8.673, 8.444], [9.805, 3.397, 9.752], [9.276, 3.273, 1.497], [4.094, 3.271, 7.95], [6.578, 5.517, 7.088], [0.771, 8.821, 8.555], [3.86, 3.668, 2.403], [9.062, 0.277, 5.409], [6.151, 6.195, 1.932], [8.779, 5.858, 1.063], [6.564, 3.624, 1.599], [0.875, 6.087, 8.892], [9.134, 8.551, 5.727], [3.281, 4.486, 5.336], [10.635, 0.564, 8.289], [6.393, 8.345, 8.215], [8.616, 0.371, 2.529], [6.281, 0.679, 4.476], [6.229, 5.002, 4.223], [6.642, 0.059, 10.515], [3.965, 7.332, 2.986], [3.378, 6.073, 0.155], [6.079, 8.957, 4.884], [9.757, 5.135, 3.486], [3.582, 1.587, 4.046], [3.967, 0.419, 10.54], [2.554, 0.804, 7.774], [5.439, 0.455, 7.421], [7.966, 3.006, 3.955], [0.968, 4.17, 0.102], [3.647, 10.226, 5.255], [1.465, 1.212, 10.904], [8.894, 8.98, 0.007], [3.378, 10.266, 2.242], [8.973, 6.059, 9.074], [5.391, 0.967, 1.911], [0.741, 9.364, 0.314], [7.833, 7.026, 3.673], [6.24, 8.485, 10.819], [0.295, 0.223, 2.718], [5.885, 5.429, 10.257], [8.05, 10.866, 7.912], [7.086, 2.608, 9.955], [3.441, 8.663, 8.222], [3.521, 5.937, 8.155], [9.516, 0.827, 0.051], [4.51, 6.91, 5.712], [1.106, 3.329, 7.949], [5.793, 2.988, 5.944], [0.632, 10.497, 6.042], [3.578, 8.828, 10.894], [9.465, 8.782, 2.669]], "Y": [[9.944, 1.872, 3.619], [4.929, 9.229, 6.768], [3.203, 1.682, 1.276], [2.108, 10.338, 9.682], [5.124, 1.858, 9.37], [2.114, 3.377, 3.878], [7.285, 1.238, 6.297], [7.703, 7.8, 1.46], [8.097, 7.128, 7.309], [7.912, 4.642, 10.384], [10.512, 7.644, 10.028], [4.728, 7.259, 9.673], [8.05, 9.793, 4.058], [2.6, 6.611, 4.525], [10.365, 4.657, 7.985], [2.272, 7.87, 1.455], [7.825, 4.304, 5.761], [10.226, 7.119, 4.417], [5.573, 2.799, 3.62], [2.504, 4.365, 9.457], [1.655, 10.284, 4.127], [4.002, 1.572, 6.288], [7.492, 1.597, 1.1], [8.83, 1.625, 9.037]], "Zr": [[10.941, 2.433, 0.318], [4.894, 10.503, 3.645], [7.861, 4.872, 2.687], [10.179, 10.207, 1.37], [0.872, 1.524, 7.07], [4.789, 4.867, 0.949], [7.545, 9.497, 9.487], [9.913, 10.007, 6.981], [5.73, 7.039, 3.939], [1.899, 7.386, 7.75], [10.983, 5.056, 1.753], [5.064, 10.037, 0.644], [4.684, 4.873, 6.747]]}}, "structure_relaxed_by_dft": {"cubic_cell_side_angstrom": 10.992, "positions_angstrom": {"O": [[0.694, 2.197, 5.137], [1.403, 5.431, 3.174], [1.057, 7.049, 6.012], [8.728, 2.848, 7.137], [1.288, 8.274, 3.557], [4.001, 3.209, 10.786], [0.698, 2.861, 2.28], [9.429, 5.726, 6.239], [6.211, 9.363, 2.376], [0.408, 6.786, 0.92], [9.169, 8.676, 8.444], [9.811, 3.397, 9.752], [9.266, 3.244, 1.501], [4.102, 3.265, 7.957], [6.587, 5.512, 7.091], [0.77, 8.83, 8.551], [3.85, 3.676, 2.408], [9.069, 0.283, 5.399], [6.144, 6.203, 1.944], [8.778, 5.839, 1.07], [6.556, 3.628, 1.6], [0.876, 6.092, 8.906], [9.136, 8.554, 5.724], [3.281, 4.509, 5.334], [10.644, 0.562, 8.296], [6.394, 8.348, 8.214], [8.622, 0.363, 2.52], [6.27, 0.678, 4.478], [6.233, 5.005, 4.23], [6.646, 0.059, 10.518], [3.971, 7.373, 2.992], [3.38, 6.076, 0.163], [6.091, 8.959, 4.88], [9.75, 5.11, 3.502], [3.567, 1.588, 4.044], [3.97, 0.417, 10.542], [2.558, 0.798, 7.783], [5.446, 0.452, 7.42], [7.952, 2.988, 3.962], [0.948, 4.185, 0.092], [3.645, 10.22, 5.251], [1.469, 1.216, 10.916], [8.895, 8.986, 0.01], [3.381, 10.287, 2.235], [8.976, 6.067, 9.073], [5.397, 0.971, 1.916], [0.739, 9.364, 0.309], [7.839, 7.03, 3.668], [6.246, 8.479, 10.82], [0.295, 0.238, 2.706], [5.893, 5.437, 10.267], [8.062, 10.873, 7.912], [7.095, 2.605, 9.966], [3.444, 8.667, 8.229], [3.522, 5.934, 8.161], [9.526, 0.826, 0.051], [4.522, 6.924, 5.718], [1.11, 3.327, 7.954], [5.787, 2.988, 5.94], [0.636, 10.504, 6.042], [3.581, 8.831, 10.902], [9.473, 8.778, 2.666]], "Y": [[9.941, 1.873, 3.621], [4.925, 9.219, 6.764], [3.203, 1.671, 1.292], [2.113, 10.345, 9.682], [5.128, 1.852, 9.379], [2.11, 3.398, 3.885], [7.289, 1.241, 6.292], [7.705, 7.793, 1.456], [8.099, 7.133, 7.301], [7.917, 4.641, 10.378], [10.525, 7.652, 10.031], [4.725, 7.259, 9.68], [8.055, 9.794, 4.052], [2.611, 6.634, 4.529], [10.38, 4.667, 7.991], [2.266, 7.881, 1.46], [7.836, 4.303, 5.764], [10.234, 7.119, 4.415], [5.569, 2.794, 3.623], [2.506, 4.361, 9.465], [1.66, 10.316, 4.129], [4.003, 1.562, 6.294], [7.495, 1.597, 1.102], [8.842, 1.618, 9.049]], "Zr": [[10.942, 2.436, 0.33], [4.9, 10.49, 3.639], [7.85, 4.872, 2.697], [10.181, 10.211, 1.365], [0.873, 1.521, 7.074], [4.79, 4.862, 0.95], [7.548, 9.497, 9.484], [9.916, 10.015, 6.983], [5.737, 7.042, 3.937], [1.898, 7.388, 7.755], [10.979, 5.056, 1.758], [5.072, 10.038, 0.637], [4.686, 4.873, 6.748]]}}, "run_times": ["melt and quench on the learned potential PET-MAD-S 1.6 (with VASP's single points, to correct its pressure), 6 runs (99 atoms): 5,133 to 18,135 s each on 4 vCPUs (AMD EPYC, Intel Xeon).", "r²SCAN+rVV10 relaxation in VASP, 6 runs (99 atoms): 388 to 713 s each on 16 vCPUs (AMD EPYC, Intel Xeon).", "r²SCAN response to a field in VASP, 4 runs (99 atoms): 1,704 to 3,500 s each on 16 vCPUs (AMD EPYC, Intel Xeon).", "r²SCAN+rVV10 force constants in VASP, 4 runs (99 atoms): 581 to 774 s each on 16 vCPUs (AMD EPYC, Intel Xeon).", "r²SCAN+rVV10 elastic constants in VASP, 6 runs (99 atoms): 817 to 1,104 s each on 16 vCPUs (AMD EPYC, Intel Xeon).", "HSE06 levels in VASP, 4 runs (99 atoms): 223 to 623 s each on 16 vCPUs (AMD EPYC, Intel Xeon).", "r²SCAN optical spectrum in VASP, 4 runs (99 atoms): 487 to 1,360 s each on 16 vCPUs (AMD EPYC, Intel Xeon)."]}